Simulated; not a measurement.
{"formula": "Ag4Hg3Sn2Se9", "space_group": "P1", "property": "effective masses", "method": {"name": "r²SCAN+rVV10 without spin–orbit coupling or phonons, as the bare bands' conductivity masses, averaged over each edge's carriers at 300 K", "program": "The DFT code and BoltzTraP2 26.3.1"}, "notes": ["A carrier's mass is the harmonic mean over directions.", "The distance to the next band is the least at one k-point, among the states within 0.1 eV of the edge.", "Spin–orbit coupling on its heavy atoms can change the masses markedly.", "The remaining notes are on the crystal's structure and ground state.", "r²SCAN+rVV10 puts Cu's and Ag's filled d levels too high, so such a compound's gap is typically 0.6 to 1.1 eV too narrow, and can close."], "caution": "Some of these results are doubtful; see the notes after them.", "structure": {"cell": {"a": 7.378, "b": 7.234, "c": 10.409, "alpha": 93.43, "beta": 89.21, "gamma": 119.06}, "sites": [["Ag", "1a", 0, 0, 0], ["Ag", "1a", 0.0659, 0.6698, 0.2767], ["Ag", "1a", 0.0318, 0.348, 0.6717], ["Ag", "1a", 0.3008, 0.6136, -0.1065], ["Hg", "1a", 0.3139, 0.4265, 0.3386], ["Hg", "1a", 0.8131, 0.8084, 0.5416], ["Hg", "1a", 0.6887, 0.0466, 0.2542], ["Sn", "1a", 0.3714, 1.0151, 0.6146], ["Sn", "1a", 0.6569, 0.3387, -0.0367], ["Se", "1a", -0.0422, 0.3379, 0.4113], ["Se", "1a", 0.0542, 0.0065, 0.729], ["Se", "1a", 0.4078, 0.6944, 0.658], ["Se", "1a", 0.3436, 1.0438, 0.3731], ["Se", "1a", 0.3401, 0.3562, 0.0456], ["Se", "1a", 0.6812, 0.366, 0.7123], ["Se", "1a", 0.6359, -0.0166, 0.0061], ["Se", "1a", 0.6955, 0.6849, 0.3146], ["Se", "1a", 1.0104, 0.649, 0.0267]], "relaxed_in": "r²SCAN+rVV10", "starting_structure": "a calculated one from the Materials Project"}, "values": {"electron_mass_mₑ": 0.16, "electron_masses_by_direction_mₑ": {"at 27° from the normal to the bc plane": 0.14, "at 14° from b": 0.15, "at 9° from [11−1]": 0.2}, "electron_density_of_states_mass_mₑ": 0.15, "effective_density_of_conduction_states_at_300_K_per_cm3": 1.4e+18, "conduction_bottom_at": "Γ", "distance_to_the_next_conduction_band_eV": 0.91, "hole_mass_mₑ": 1.0, "hole_masses_by_direction_mₑ": {"at 14° from b": 0.47, "at 17° from [11−1]": 2.0, "at 13° from [111]": 3.6}, "hole_density_of_states_mass_mₑ": 1.6, "effective_density_of_valence_states_at_300_K_per_cm3": 5.3e+19, "valence_top_at": "Γ", "distance_to_the_next_valence_band_eV": 0.03}, "ground_state": {"method": "r²SCAN+rVV10", "program": "dft", "energy_above_hull_meV_per_atom": 28, "magnetic_order": "none"}, "notes_on_the_results": {"notes": ["The gap of these bands, 0.52 eV, is well under HSE06's with spin–orbit coupling, 0.95, so a light band's mass is probably too light.", "The remaining notes are on the crystal's structure and ground state.", "The crystal's relaxation moved far from the starting structure."], "on_the_method": {"known_error": "These bands' gap is far from HSE06's, which our tests don't cover, and a light band's mass can then be off by a factor of two or more."}}, "run_times": {"this_property": ["r²SCAN+rVV10 single point with band energies, 6 runs (18 atoms, 60 k-points): from 25 s (bands at 1 k-point) to 2.5 min (bands at 320 k-points) on 16 vCPUs (AMD EPYC), summing to 9.3 min.", "BoltzTraP2, band interpolation and Boltzmann transport (18 atoms, 5 bands, 590 irreducible k-points): 4 s on 4 vCPUs (AMD EPYC).", "Together these used 2.5 vCPU-hours."]}}